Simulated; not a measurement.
{"formula": "Pd5AuSe8", "space_group": "F-43m", "property": "plasma frequency and Fermi velocity", "method": {"name": "r²SCAN", "program": "The DFT code and BoltzTraP2 26.3.1", "known_error": "In our tests on 28 metals, its plasma frequencies missed the measured ones by 13% in the median and were mostly too high, most of all in the magnets Fe and FeSn, at 1.7 and 2.6 times the measured."}, "notes": ["BoltzTraP2 interpolated the bands from 172 irreducible k-points. The sums over the Fermi surface are at 300 K, without spin–orbit coupling. The plasma frequency is Drude's, unscreened. All electrons are taken to have one mean free path λ, which isn't calculated. Correlations that make electrons heavier are left out."], "values": {"plasma_frequency_eV": 2.73, "rms_fermi_velocity_1e5_m_per_s": 3.48, "resistivity_times_mean_free_path_1e-16_ohm_m2": 24.5}, "structure": {"cell": {"a": 10.627}, "sites": [["Pd", "4a", 0, 0, 0], ["Pd", "16e", 0.626, 0.626, 0.626], ["Au", "4c", 0.25, 0.25, 0.25], ["Se", "16e", 0.3882, 0.3882, 0.3882], ["Se", "16e", 0.8646, 0.8646, 0.8646]], "relaxed_in": "r²SCAN", "starting_structure": "a calculated one from the Alexandria database"}, "ground_state": {"method": "r²SCAN", "program": "dft", "energy_above_hull_meV_per_atom": 44, "magnetic_order": "none"}, "notes_on_the_results": {"notes": ["On their own k-mesh, these sums have 0.50 states per eV and atom at the Fermi level."]}, "run_times": {"this_property": ["r²SCAN single point with band energies, 2 runs (14 atoms, 6×6×6 k-mesh): 62 s (bands at 16 k-points) and 84 s (bands at 35 k-points) on 4 vCPUs (Intel Xeon).", "r²SCAN single point with band energies, 5 runs (14 atoms, 6×6×6 k-mesh): from 9 s (bands at 72 k-points) to 2.2 min (bands at 320 k-points) on 16 vCPUs, summing to 5.6 min.", "BoltzTraP2, band interpolation and Boltzmann transport, 4 runs (14 atoms): from 3 s (7 bands, 16 irreducible k-points) to 4 s (7 bands, 172 irreducible k-points) on 4 vCPUs (AMD EPYC), summing to 13 s.", "Together these used 1.7 vCPU-hours."]}}